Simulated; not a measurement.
{"property": "how strain changes a point defect's energies", "host": "fcc Ir", "formula": "Ir", "defect": "Zn on a site of Ir", "symbol": "Zn_Ir", "method": "Plane-wave PAW DFT, in a supercell of 108 sites with 6×6×6 k-points, Methfessel–Paxton smearing of 0.2 eV and the defect's own symmetry, at 0 K and without vibrations, dispersion or spin–orbit coupling. It started on that site and was rattled and relaxed, and no other site was searched. PBEsol relaxed the atoms to 0.005 eV/Å without strain, and to 0.01 at each strain of the series. r²SCAN and RPBE each moved the atoms again, without strain. Each method has its own lattice and elastic constants, and its cutoff's middle is 390 eV in PBEsol, 570 eV in r²SCAN and 390 eV in RPBE. Each relaxed cell was searched for lower electronic states of that symmetry. A strained one starts from the unstrained structure and magnetic order, so another form may come lower under strain. Dipoles come from the stress less the perfect supercell's, averaged over the defect's own symmetry.", "known_error": "On about 4×4×4 k-points the main method (PBEsol, or RPBE in Fe, Co and Ni) missed 63 measured volumes of solutes and vacancies in elemental metals by just over 25% of their mean size on average, with every clear sign right, which narrowly fails a mark that was set beforehand. It was worst in iron and for both vacancies that were checked, whose contractions came out about twice the measured ones. No compound was checked. The series' departures from straight lines depend on the k-mesh, and are unsure.", "definitions": "Strain and stress are positive in tension. The conventional cell's a lies along x and its b in the plane of x and y, and tensors are listed as xx, yy, zz, yz, xz and xy. The elastic dipole is minus the formation energy's slope in the strain, with the atoms' chemical potentials fixed. The relaxation volume is that energy's slope in the pressure, where 1 Å³ is 6.24 meV/GPa. It's the crystal's change of volume at a fixed number of sites. An atom's listed neighbours are only its nearest, and may leave out bonds that are over about a tenth longer. Under biaxial strain the crystal is a film on the named plane with a free face, and under uniaxial stress a bar along the named direction with free sides, both by linear elasticity.", "notes": [], "host_crystal": {"space_group": "Fm-3m", "a_b_c_Å": {"PBEsol": [3.83, 3.83, 3.83], "r²SCAN": [3.845, 3.845, 3.845], "RPBE": [3.886, 3.886, 3.886]}, "volume_per_atom_Å3": {"PBEsol": 14.05, "r²SCAN": 14.21, "RPBE": 14.67}, "bulk_modulus_GPa": {"PBEsol": 387, "r²SCAN": 378, "RPBE": 332}, "elastic_constants_in_PBEsol_GPa": {"C11": 649, "C12": 257, "C44": 286}}, "structure_in_PBEsol": {"point_group_within_0.04_Å": "m-3m", "in_words": "One Zn has 12 Ir at 2.71 Å, and lies on a site of Ir, which in the perfect crystal has 12 neighbours at a mean 2.71 Å.", "nearest_atoms_Å": ["Zn 0.00 0.00 0.00", "Ir 1.92 1.92 0.00", "Ir 1.92 0.00 1.92", "Ir 1.92 0.00 -1.92", "Ir -1.92 1.92 0.00", "Ir -1.92 -1.92 0.00", "Ir 0.00 -1.92 -1.92", "Ir -1.92 0.00 1.92", "Ir 0.00 1.92 1.92", "Ir 0.00 -1.92 1.92", "Ir 1.92 -1.92 0.00", "Ir -1.92 0.00 -1.92", "Ir 0.00 1.92 -1.92"]}, "Bader_charges_and_volumes_in_PBEsol": "Zn +0.62 e and 9.5 Å³", "elastic_dipole_eV": {"PBEsol": [-1.4, -1.4, -1.4, 0.0, 0.0, 0.0], "r²SCAN": [-1.4, -1.4, -1.4, 0.0, 0.0, 0.0], "RPBE": [-0.5, -0.5, -0.5, 0.0, 0.0, 0.0]}, "relaxation_volume_Å3": {"PBEsol": -0.6, "r²SCAN": -0.6, "RPBE": -0.3}, "slopes_of_the_formation_energy": {"meV_per_%_of_biaxial_strain": {"(1 1 1)": {"PBEsol": 21, "r²SCAN": 21, "RPBE": 8}}, "meV_per_%_of_strain_under_uniaxial_stress": {"[1 0 0]": {"PBEsol": 6, "r²SCAN": 6, "RPBE": 2}}}, "agreement_of_the_methods": "Each of the defect's volumes and slopes has 3 methods. Of the 1 that aren't close to zero, they agree on every sign, and their range is a median 63% of the largest size.", "series_in_PBEsol": {"hydrostatic_pressure": {"volume_change_%": [-1.5, 0.0, 1.5], "pressure_GPa": [6.04, 0.0, -5.57], "defect": {"change_in_formation_energy_meV": [-26, 0, 17], "mean_distance_from_Zn_to_its_12_nearest_Ir_Å": [2.697, 2.713, 2.729]}}, "biaxial_strain_on_(1 1 1)": {"strain_%": [-2.0, -1.0, 0.0, 1.0, 2.0], "stress_GPa": [-19.63, -9.21, 0.0, 8.11, 15.22], "volume_change_per_unit_strain": 1.49, "defect": {"change_in_formation_energy_meV": [-94, -34, 0, 10, -3], "mean_distance_from_Zn_to_its_12_nearest_Ir_Å": [2.682, 2.697, 2.713, 2.729, 2.746]}}, "uniaxial_stress_along_[1 0 0]": {"strain_%": [-1.0, 0.0, 1.0], "stress_GPa": [-5.1, 0.0, 4.96], "volume_change_per_unit_strain": 0.43, "defect": {"change_in_formation_energy_meV": [-11, 0, 2], "mean_distance_from_Zn_to_its_12_nearest_Ir_Å": [2.708, 2.713, 2.717]}}}, "run_times": ["PBEsol relaxation, in the DFT code (108 atoms): 51 s on 32 vCPUs (AMD EPYC).", "PBEsol relaxation and search for lower states of the perfect supercell, in the DFT code (108 atoms): 84 s on 32 vCPUs (AMD EPYC).", "PBEsol relaxation and search for lower states, in the DFT code (108 atoms): 776 s on 32 vCPUs (Intel Xeon).", "PBEsol relaxations and searches for lower states under strain of the perfect supercell, in the DFT code, 3 runs (108 atoms): 140 to 717 s each on 32 vCPUs (AMD EPYC).", "PBEsol relaxations and searches for lower states under strain, in the DFT code, 3 runs (108 atoms): 717 to 1,648 s each on 32 vCPUs (AMD EPYC).", "r²SCAN relaxation and search for lower states of the perfect supercell, in the DFT code (108 atoms): 157 s on 32 vCPUs (AMD EPYC).", "r²SCAN relaxation and search for lower states, in the DFT code (108 atoms): 1,002 s on 32 vCPUs (AMD EPYC).", "RPBE relaxation and search for lower states of the perfect supercell, in the DFT code (108 atoms): 80 s on 32 vCPUs (AMD EPYC).", "RPBE relaxation and search for lower states, in the DFT code (108 atoms): 400 s on 32 vCPUs (AMD EPYC)."]}